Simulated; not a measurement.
{"material": "amorphous Al₀.₆La₀.₄O₁.₅ on Ge", "family": "amorphous insulators on silicon, germanium and other cubic channels", "design": {"channel": "Ge", "host": "Al", "guest": "La", "share": 0.4, "nitrogen": 0}, "what": "one periodic stack of amorphous Al₀.₆La₀.₄O₁.₅ and Ge(001), with two interfaces", "formula": "Al31La21Ge88O94", "method": "A stack is periodic, with two abrupt interfaces on Ge(001), and has no native oxide, interlayer, hydrogen or fixed charge. The insulator has just enough extra anions to take the electrons of the faces' cut bonds. The insulator was melted and quenched between the faces by the learned potential PET-MAD, with every mass set to 25 u, under restraints that keep the channel whole, its back bonds free of anions, the anions apart and the film unpolarised. Then r²SCAN relaxed it for up to about eight steps at one k-point, with the channel's inner planes held, and lined up the two sides by the potentials at their atoms. The insulator's edges are medians over 6 cells of the glass alone, which PET-MAD quenched and r²SCAN relaxed. They are from PBE0 with 1/ε∞ of exact exchange, in one snapshot of PET-MAD's zero-point and 300 K vibrations. The channel's edges are HSE06's at r²SCAN's lattice, with the valence edge raised as spin–orbit coupling raises r²SCAN's. The code is our DFT code, but for the channel's lattice and spin–orbit shift and the glass's ε∞, which are VASP's.", "check_against_measurements": {"summary": "This method failed its check, against internal photoemission from one group on 12 channels and photoemission from seven groups on silicon. Between channels, a change in the insulator's conduction edge over the channel's valence edge was 0.68 eV off (root mean square), where 0.5 was allowed and predicting no change gives 0.70. A change of insulator was 0.69 eV off for electrons, against 0.64, and 0.87 for holes, against 0.92. Without silica, both were about twice as far off as predicting no change. Against internal photoemission, the conduction edges of insulators other than silica lay 0.5 eV too low on silicon, on average, and 0.5 eV too high on germanium. Barriers for holes were 0.7 eV too high on average, and Al₂O₃'s and HfO₂'s on silicon 0.9 to 2.3 eV too high. Nine of the alloy channels weren't compared, SiGe among them. The channel's gap, which the barrier for electrons subtracts, is unchecked, as are the density, the permittivity and the bonds.", "properties": {}}, "caveats": ["The potential feels no long-range field, and it sets where the ions near the interface end up, and so the interface's dipole. Melting eight pairs again in r²SCAN moved their mean barriers by up to 0.7 eV, and the standard errors leave that out.", "A stack has a gap if r²SCAN gives it over 0.3 eV at its one k-point. The others are averaged in, and the mean is unsound if they are the majority.", "By our own rule, a cell is partly crystallised if its cations' strongest Bragg peak is over half a perfect crystal's. Glassy ones have 0.15 to 0.4 of it, and some lie between.", "The hybrid's gaps of these glasses can miss those of real films by about 2 eV either way. Silica's is 9.9 eV against a measured 8.9 (Afanas'ev and Stesmans, 2000)."], "against_photoemission": "This very pair wasn't compared. In the check's Al₂O₃ on Ge, the insulator's conduction edge over the channel's valence edge is 0.58 eV above one group's measured value, and the barrier for holes is 0.48 eV above what follows from that group's gap of the insulator. This design may miss by another amount.", "this_stack": {"electron_barrier_ev": 3.037, "hole_barrier_ev": 2.671, "r2scan_gap_at_one_k_point_ev": 0.953}, "mean_of_all_stacks": {"electron_barrier_ev": 2.874, "hole_barrier_ev": 2.834, "percent_with_a_gap": 90.0}, "partly_crystallised": false, "strongest_bragg_peak_of_the_cations": 0.248, "mean_atom_of_the_channel_faces": {"bonds_to_insulator_anions": 2.062, "bonds_to_insulator_cations": 0.125, "bonds_along_the_face": 0.0, "share_with_under_four_bonds": 0.0}, "largest_force_left_ev_angstrom": 0.071, "quench_ps": 13.8, "structure_from_learned_potential": {"lattice_angstrom": [[11.361, 0.0, 0.0], [0.0, 11.361, 0.0], [0.0, 0.0, 32.66]], "sites_fractional": [["Ge", 0.0249, 0.0108, 0.4244], ["Ge", 0.2407, 0.2326, 0.4345], ["Ge", 0.0165, 0.5069, 0.4374], ["Ge", 0.2215, 0.7119, 0.4261], ["Ge", 0.5192, 0.0187, 0.4312], ["Ge", 0.7354, 0.2229, 0.4318], ["Ge", 0.5523, 0.5074, 0.443], ["Ge", 0.7477, 0.7412, 0.4366], ["Ge", 0.1258, 0.3714, 0.3929], ["Ge", 0.3746, 0.1246, 0.3899], ["Ge", 0.1262, 0.8629, 0.3847], ["Ge", 0.3866, 0.6031, 0.3965], ["Ge", 0.6353, 0.3738, 0.3913], ["Ge", 0.8754, 0.1211, 0.3881], ["Ge", 0.633, 0.875, 0.392], ["Ge", 0.8795, 0.6209, 0.3935], ["Ge", 0.9998, 0.2526, 0.348], ["Ge", 0.2523, 0.9982, 0.3466], ["Ge", 0.9924, 0.7445, 0.3462], ["Ge", 0.2526, 0.4957, 0.3494], ["Ge", 0.5013, 0.2534, 0.3486], ["Ge", 0.7501, 0.9977, 0.3466], ["Ge", 0.4982, 0.7463, 0.3512], ["Ge", 0.7542, 0.5016, 0.3482], ["Ge", 0.125, 0.125, 0.3044], ["Ge", 0.375, 0.375, 0.3044], ["Ge", 0.125, 0.625, 0.3044], ["Ge", 0.375, 0.875, 0.3044], ["Ge", 0.625, 0.125, 0.3044], ["Ge", 0.875, 0.375, 0.3044], ["Ge", 0.625, 0.625, 0.3044], ["Ge", 0.875, 0.875, 0.3044], ["Ge", 0.0, 0.0, 0.2609], ["Ge", 0.25, 0.25, 0.2609], ["Ge", 0.0, 0.5, 0.2609], ["Ge", 0.25, 0.75, 0.2609], ["Ge", 0.5, 0.0, 0.2609], ["Ge", 0.75, 0.25, 0.2609], ["Ge", 0.5, 0.5, 0.2609], ["Ge", 0.75, 0.75, 0.2609], ["Ge", 0.125, 0.375, 0.2174], ["Ge", 0.375, 0.125, 0.2174], ["Ge", 0.125, 0.875, 0.2174], ["Ge", 0.375, 0.625, 0.2174], ["Ge", 0.625, 0.375, 0.2174], ["Ge", 0.875, 0.125, 0.2174], ["Ge", 0.625, 0.875, 0.2174], ["Ge", 0.875, 0.625, 0.2174], ["Ge", 0.0, 0.25, 0.1739], ["Ge", 0.25, 0.0, 0.1739], ["Ge", 0.0, 0.75, 0.1739], ["Ge", 0.25, 0.5, 0.1739], ["Ge", 0.5, 0.25, 0.1739], ["Ge", 0.75, 0.0, 0.1739], ["Ge", 0.5, 0.75, 0.1739], ["Ge", 0.75, 0.5, 0.1739], ["Ge", 0.125, 0.125, 0.1304], ["Ge", 0.375, 0.375, 0.1304], ["Ge", 0.125, 0.625, 0.1304], ["Ge", 0.375, 0.875, 0.1304], ["Ge", 0.625, 0.125, 0.1304], ["Ge", 0.875, 0.375, 0.1304], ["Ge", 0.625, 0.625, 0.1304], ["Ge", 0.875, 0.875, 0.1304], ["Ge", 0.9974, 0.0049, 0.0885], ["Ge", 0.2554, 0.2484, 0.0856], ["Ge", 0.9983, 0.5053, 0.0857], ["Ge", 0.2497, 0.7545, 0.0847], ["Ge", 0.4952, 0.006, 0.085], ["Ge", 0.7493, 0.2539, 0.0845], ["Ge", 0.5056, 0.4993, 0.0852], ["Ge", 0.7504, 0.7471, 0.0867], ["Ge", 0.1381, 0.3893, 0.0452], ["Ge", 0.3843, 0.1364, 0.0369], ["Ge", 0.117, 0.8854, 0.0441], ["Ge", 0.3935, 0.6426, 0.0429], ["Ge", 0.6365, 0.3838, 0.0376], ["Ge", 0.8856, 0.1337, 0.043], ["Ge", 0.6274, 0.8801, 0.0459], ["Ge", 0.8715, 0.6257, 0.0402], ["Ge", 0.0308, 0.2524, 0.0019], ["Ge", 0.2284, 0.0231, 0.0014], ["Ge", 0.9687, 0.7866, 0.9997], ["Ge", 0.2789, 0.5056, 0.0033], ["Ge", 0.4911, 0.2849, 0.9882], ["Ge", 0.7631, 0.994, 0.0057], ["Ge", 0.5285, 0.7556, 0.9934], ["Ge", 0.7413, 0.5299, 0.9855], ["O", 0.7766, 0.1812, 0.8984], ["O", 0.8968, 0.2186, 0.6272], ["O", 0.3096, 0.285, 0.478], ["O", 0.4703, 0.7678, 0.9428], ["O", 0.139, 0.1102, 0.4453], ["O", 0.6559, 0.4428, 0.9497], ["O", 0.9931, 0.4697, 0.7057], ["O", 0.1443, 0.1497, 0.9806], ["O", 0.4455, 0.3843, 0.6972], ["O", 0.2485, 0.0009, 0.6018], ["O", 0.0139, 0.0221, 0.9269], ["Al", 0.4725, 0.4781, 0.5773], ["La", 0.2774, 0.6654, 0.8408], ["O", 0.4344, 0.7913, 0.8444], ["O", 0.6066, 0.1407, 0.4484], ["La", 0.0301, 0.6185, 0.659], ["O", 0.1924, 0.8757, 0.8832], ["Al", 0.1548, 0.1652, 0.8483], ["O", 0.3618, 0.5045, 0.8734], ["La", 0.0844, 0.1442, 0.5995], ["O", 0.6693, 0.0676, 0.9735], ["O", 0.1122, 0.673, 0.7276], ["O", 0.955, 0.4568, 0.4828], ["La", 0.7877, 0.7518, 0.9112], ["La", 0.4367, 0.3238, 0.8534], ["Al", 0.0831, 0.1609, 0.9254], ["O", 0.0292, 0.2054, 0.8753], ["Al", 0.1935, 0.4443, 0.6016], ["La", 0.7886, 0.9748, 0.7293], ["La", 0.0578, 0.5254, 0.9259], ["O", 0.436, 0.9645, 0.8978], ["O", 0.4674, 0.0462, 0.5563], ["Al", 0.3434, 0.4547, 0.667], ["Al", 0.9217, 0.3197, 0.5065], ["O", 0.0234, 0.7572, 0.9484], ["O", 0.5952, 0.6069, 0.7925], ["O", 0.4189, 0.347, 0.7803], ["O", 0.2512, 0.8532, 0.6779], ["O", 0.1428, 0.0808, 0.6717], ["O", 0.2629, 0.7883, 0.4699], ["La", 0.4314, 0.1509, 0.7287], ["Al", 0.7847, 0.1122, 0.6282], ["O", 0.4016, 0.0566, 0.6667], ["O", 0.3635, 0.4734, 0.614], ["O", 0.4603, 0.3472, 0.548], ["O", 0.1381, 0.7995, 0.8007], ["O", 0.6758, 0.8404, 0.6571], ["La", 0.0643, 0.2767, 0.6961], ["O", 0.9676, 0.8746, 0.7515], ["La", 0.556, 0.9903, 0.6302], ["O", 0.5994, 0.0621, 0.7606], ["Al", 0.7238, 0.5678, 0.6264], ["O", 0.7087, 0.0736, 0.6724], ["Al", 0.315, 0.3173, 0.5309], ["Al", 0.8604, 0.2438, 0.7652], ["O", 0.3083, 0.6015, 0.6864], ["O", 0.1063, 0.037, 0.8213], ["O", 0.8408, 0.3422, 0.5522], ["Al", 0.9045, 0.3615, 0.6014], ["O", 0.6208, 0.6518, 0.4495], ["O", 0.7642, 0.6998, 0.5945], ["Al", 0.3631, 0.7488, 0.6707], ["O", 0.2396, 0.5629, 0.9555], ["La", 0.1496, 0.9937, 0.7442], ["Al", 0.6326, 0.7398, 0.6948], ["La", 0.6441, 0.2468, 0.5379], ["O", 0.1258, 0.6126, 0.4556], ["O", 0.9209, 0.7755, 0.6573], ["La", 0.8853, 0.062, 0.8628], ["Al", 0.5183, 0.8254, 0.8897], ["Al", 0.2624, 0.9912, 0.6547], ["O", 0.9884, 0.9744, 0.4749], ["O", 0.2253, 0.2194, 0.7407], ["O", 0.202, 0.3967, 0.6562], ["O", 0.6145, 0.4496, 0.861], ["O", 0.2423, 0.0228, 0.5116], ["Al", 0.064, 0.8797, 0.9179], ["Al", 0.56, 0.9613, 0.5255], ["La", 0.8551, 0.9269, 0.5332], ["Al", 0.0974, 0.8908, 0.8399], ["O", 0.595, 0.4595, 0.4914], ["O", 0.4895, 0.2621, 0.9343], ["Al", 0.0245, 0.4805, 0.7577], ["La", 0.595, 0.0936, 0.9098], ["O", 0.8031, 0.6286, 0.851], ["La", 0.4842, 0.5443, 0.9265], ["Al", 0.6492, 0.5929, 0.8419], ["O", 0.2368, 0.4427, 0.5458], ["Al", 0.2622, 0.331, 0.7759], ["O", 0.4675, 0.9479, 0.4792], ["O", 0.4813, 0.7593, 0.7044], ["O", 0.9714, 0.3452, 0.7743], ["O", 0.4456, 0.6147, 0.5502], ["Al", 0.3236, 0.8989, 0.498], ["La", 0.5731, 0.4612, 0.7458], ["Al", 0.8039, 0.8205, 0.6285], ["La", 0.4896, 0.824, 0.7742], ["O", 0.9217, 0.1544, 0.7262], ["La", 0.6707, 0.6291, 0.5304], ["O", 0.3956, 0.4132, 0.9838], ["O", 0.1477, 0.5976, 0.597], ["O", 0.0365, 0.2214, 0.5089], ["O", 0.6229, 0.503, 0.5897], ["Al", 0.9502, 0.5817, 0.8417], ["O", 0.344, 0.9846, 0.7551], ["O", 0.7944, 0.7646, 0.4876], ["O", 0.0591, 0.3592, 0.597], ["O", 0.0755, 0.6392, 0.8679], ["O", 0.2276, 0.1224, 0.896], ["O", 0.8557, 0.5525, 0.9459], ["O", 0.6651, 0.8983, 0.8898], ["O", 0.8213, 0.965, 0.6056], ["O", 0.2603, 0.2059, 0.5623], ["La", 0.7846, 0.3775, 0.8959], ["Al", 0.2473, 0.6047, 0.7376], ["La", 0.2172, 0.6368, 0.5344], ["O", 0.9784, 0.6037, 0.7883], ["O", 0.7068, 0.297, 0.7643], ["O", 0.68, 0.8063, 0.7407], ["O", 0.9694, 0.8643, 0.8707], ["O", 0.4309, 0.7801, 0.623], ["O", 0.2378, 0.2721, 0.8249], ["O", 0.8553, 0.4867, 0.6266], ["O", 0.6545, 0.6655, 0.9748], ["O", 0.8474, 0.8776, 0.9788], ["Al", 0.6589, 0.1676, 0.7941], ["O", 0.8118, 0.1268, 0.7993], ["Al", 0.0885, 0.077, 0.5033], ["O", 0.9525, 0.4486, 0.8683], ["O", 0.576, 0.8223, 0.5486], ["Al", 0.3149, 0.063, 0.5598], ["O", 0.5993, 0.679, 0.8845], ["O", 0.6924, 0.031, 0.5176], ["Al", 0.2899, 0.9809, 0.9073], ["O", 0.2396, 0.9404, 0.9561], ["O", 0.025, 0.0201, 0.5498], ["O", 0.0137, 0.2959, 0.9495], ["O", 0.342, 0.6633, 0.773], ["Al", 0.0316, 0.7423, 0.7662], ["O", 0.6665, 0.1549, 0.5969], ["O", 0.7957, 0.2618, 0.479], ["O", 0.6667, 0.5977, 0.6759], ["O", 0.3311, 0.82, 0.5435], ["O", 0.1891, 0.4665, 0.7603], ["Al", 0.4467, 0.7595, 0.5714], ["O", 0.579, 0.1847, 0.8387]]}, "structure_after_r2scan": {"lattice_angstrom": [[11.361, 0.0, 0.0], [0.0, 11.361, 0.0], [0.0, 0.0, 32.66]], "sites_fractional": [["Ge", 0.0193, 0.008, 0.4242], ["Ge", 0.2344, 0.2281, 0.4345], ["Ge", 0.0141, 0.5025, 0.4372], ["Ge", 0.2171, 0.7108, 0.4261], ["Ge", 0.5167, 0.0176, 0.4317], ["Ge", 0.7317, 0.2202, 0.4319], ["Ge", 0.5488, 0.5051, 0.442], ["Ge", 0.7423, 0.7358, 0.437], ["Ge", 0.1248, 0.3695, 0.3927], ["Ge", 0.3709, 0.1213, 0.3908], ["Ge", 0.123, 0.8619, 0.3847], ["Ge", 0.3829, 0.6039, 0.3971], ["Ge", 0.633, 0.3714, 0.3912], ["Ge", 0.8724, 0.1196, 0.388], ["Ge", 0.6323, 0.8743, 0.393], ["Ge", 0.8764, 0.6182, 0.3942], ["Ge", 0.9984, 0.2511, 0.3476], ["Ge", 0.2504, 0.9966, 0.3463], ["Ge", 0.99, 0.7423, 0.346], ["Ge", 0.2518, 0.4957, 0.3491], ["Ge", 0.4987, 0.2504, 0.3485], ["Ge", 0.7481, 0.996, 0.3461], ["Ge", 0.4976, 0.7454, 0.3511], ["Ge", 0.7521, 0.4995, 0.3477], ["Ge", 0.125, 0.125, 0.3044], ["Ge", 0.375, 0.375, 0.3044], ["Ge", 0.125, 0.625, 0.3044], ["Ge", 0.375, 0.875, 0.3044], ["Ge", 0.625, 0.125, 0.3044], ["Ge", 0.875, 0.375, 0.3044], ["Ge", 0.625, 0.625, 0.3044], ["Ge", 0.875, 0.875, 0.3044], ["Ge", 0.0, 0.0, 0.2609], ["Ge", 0.25, 0.25, 0.2609], ["Ge", 0.0, 0.5, 0.2609], ["Ge", 0.25, 0.75, 0.2609], ["Ge", 0.5, 0.0, 0.2609], ["Ge", 0.75, 0.25, 0.2609], ["Ge", 0.5, 0.5, 0.2609], ["Ge", 0.75, 0.75, 0.2609], ["Ge", 0.125, 0.375, 0.2174], ["Ge", 0.375, 0.125, 0.2174], ["Ge", 0.125, 0.875, 0.2174], ["Ge", 0.375, 0.625, 0.2174], ["Ge", 0.625, 0.375, 0.2174], ["Ge", 0.875, 0.125, 0.2174], ["Ge", 0.625, 0.875, 0.2174], ["Ge", 0.875, 0.625, 0.2174], ["Ge", 0.0, 0.25, 0.1739], ["Ge", 0.25, 0.0, 0.1739], ["Ge", 0.0, 0.75, 0.1739], ["Ge", 0.25, 0.5, 0.1739], ["Ge", 0.5, 0.25, 0.1739], ["Ge", 0.75, 0.0, 0.1739], ["Ge", 0.5, 0.75, 0.1739], ["Ge", 0.75, 0.5, 0.1739], ["Ge", 0.125, 0.125, 0.1304], ["Ge", 0.375, 0.375, 0.1304], ["Ge", 0.125, 0.625, 0.1304], ["Ge", 0.375, 0.875, 0.1304], ["Ge", 0.625, 0.125, 0.1304], ["Ge", 0.875, 0.375, 0.1304], ["Ge", 0.625, 0.625, 0.1304], ["Ge", 0.875, 0.875, 0.1304], ["Ge", 0.9961, 0.0046, 0.0888], ["Ge", 0.2533, 0.2488, 0.087], ["Ge", 0.9972, 0.5049, 0.0869], ["Ge", 0.2482, 0.7555, 0.0858], ["Ge", 0.4947, 0.0047, 0.0864], ["Ge", 0.7488, 0.2526, 0.0862], ["Ge", 0.5037, 0.5001, 0.0864], ["Ge", 0.7476, 0.7491, 0.0873], ["Ge", 0.1326, 0.3853, 0.0464], ["Ge", 0.3821, 0.135, 0.0399], ["Ge", 0.1164, 0.8849, 0.0445], ["Ge", 0.3889, 0.6415, 0.044], ["Ge", 0.6387, 0.3857, 0.0412], ["Ge", 0.8786, 0.1293, 0.0433], ["Ge", 0.623, 0.8796, 0.0457], ["Ge", 0.8715, 0.6277, 0.0421], ["Ge", 0.0259, 0.2465, 0.0042], ["Ge", 0.2277, 0.025, 0.004], ["Ge", 0.9666, 0.786, 0.0014], ["Ge", 0.2769, 0.499, 0.0067], ["Ge", 0.4942, 0.2819, 0.9965], ["Ge", 0.7572, 0.9913, 0.0044], ["Ge", 0.5241, 0.7516, 0.9937], ["Ge", 0.7431, 0.5335, 0.9895], ["O", 0.7614, 0.1714, 0.8949], ["O", 0.8843, 0.2149, 0.6279], ["O", 0.2996, 0.2803, 0.4788], ["O", 0.4672, 0.759, 0.9435], ["O", 0.1272, 0.1119, 0.4468], ["O", 0.6596, 0.4344, 0.9589], ["O", 0.976, 0.4692, 0.7058], ["O", 0.1392, 0.1474, 0.9828], ["O", 0.4404, 0.3711, 0.69], ["O", 0.2362, 0.9967, 0.6006], ["O", 0.0048, 0.0172, 0.9304], ["Al", 0.4602, 0.4752, 0.577], ["La", 0.2718, 0.662, 0.8411], ["O", 0.4277, 0.7895, 0.8421], ["O", 0.6006, 0.1418, 0.449], ["La", 0.0194, 0.6235, 0.6604], ["O", 0.1795, 0.8738, 0.8858], ["Al", 0.1501, 0.1649, 0.8502], ["O", 0.3608, 0.5044, 0.8749], ["La", 0.0719, 0.1375, 0.5976], ["O", 0.6659, 0.0537, 0.9693], ["O", 0.1001, 0.6721, 0.7284], ["O", 0.9578, 0.4482, 0.483], ["La", 0.7744, 0.7491, 0.9102], ["La", 0.4531, 0.3556, 0.8372], ["Al", 0.0748, 0.1546, 0.9271], ["O", 0.0218, 0.2026, 0.8774], ["Al", 0.178, 0.4411, 0.6009], ["La", 0.7693, 0.9534, 0.7274], ["La", 0.0562, 0.5274, 0.9267], ["O", 0.4252, 0.9549, 0.8977], ["O", 0.4569, 0.0411, 0.5564], ["Al", 0.3306, 0.4477, 0.665], ["Al", 0.9152, 0.3148, 0.5074], ["O", 0.0207, 0.7549, 0.9505], ["O", 0.5755, 0.5229, 0.8007], ["O", 0.3952, 0.3386, 0.7698], ["O", 0.2308, 0.8378, 0.6728], ["O", 0.1284, 0.0737, 0.6701], ["O", 0.2499, 0.7892, 0.4703], ["La", 0.4068, 0.1492, 0.7256], ["Al", 0.7708, 0.1091, 0.6281], ["O", 0.3862, 0.0423, 0.6657], ["O", 0.3479, 0.4739, 0.6126], ["O", 0.4492, 0.3449, 0.5478], ["O", 0.1256, 0.7946, 0.8022], ["O", 0.6643, 0.8369, 0.6607], ["La", 0.0418, 0.2764, 0.6919], ["O", 0.9465, 0.8659, 0.755], ["La", 0.5437, 0.9867, 0.6293], ["O", 0.5709, 0.0416, 0.7595], ["Al", 0.7099, 0.5622, 0.6268], ["O", 0.6947, 0.07, 0.6722], ["Al", 0.3035, 0.315, 0.5312], ["Al", 0.8411, 0.2267, 0.7624], ["O", 0.2965, 0.5908, 0.6875], ["O", 0.0954, 0.0359, 0.8235], ["O", 0.8291, 0.342, 0.552], ["Al", 0.8908, 0.3581, 0.6014], ["O", 0.6126, 0.6507, 0.4492], ["O", 0.7515, 0.6949, 0.597], ["Al", 0.3467, 0.7385, 0.6686], ["O", 0.2371, 0.5485, 0.9583], ["La", 0.1149, 0.0017, 0.7429], ["Al", 0.6106, 0.7329, 0.6956], ["La", 0.6339, 0.2459, 0.5368], ["O", 0.1217, 0.61, 0.4551], ["O", 0.9046, 0.7793, 0.661], ["La", 0.8794, 0.0618, 0.86], ["Al", 0.5093, 0.8188, 0.8883], ["Al", 0.2453, 0.9799, 0.6532], ["O", 0.9798, 0.9699, 0.4744], ["O", 0.1952, 0.2156, 0.739], ["O", 0.1887, 0.3918, 0.6556], ["O", 0.618, 0.4401, 0.8755], ["O", 0.2348, 0.021, 0.5114], ["Al", 0.0474, 0.8759, 0.9178], ["Al", 0.5506, 0.9578, 0.5255], ["La", 0.8442, 0.9237, 0.5329], ["Al", 0.0883, 0.8882, 0.8408], ["O", 0.5893, 0.4567, 0.4908], ["O", 0.4965, 0.2517, 0.9444], ["Al", 0.0037, 0.4716, 0.7581], ["La", 0.5756, 0.0947, 0.9067], ["O", 0.7932, 0.6208, 0.8514], ["La", 0.484, 0.5276, 0.929], ["Al", 0.6441, 0.5704, 0.8459], ["O", 0.2226, 0.4394, 0.5454], ["Al", 0.2387, 0.3233, 0.7743], ["O", 0.4606, 0.9447, 0.4791], ["O", 0.4603, 0.7571, 0.7037], ["O", 0.9407, 0.3387, 0.7734], ["O", 0.4385, 0.6104, 0.5491], ["Al", 0.3158, 0.8966, 0.498], ["La", 0.5735, 0.4471, 0.7351], ["Al", 0.7896, 0.8173, 0.6299], ["La", 0.4575, 0.8425, 0.7712], ["O", 0.9178, 0.1365, 0.7271], ["La", 0.6591, 0.6246, 0.5308], ["O", 0.3984, 0.409, 0.9912], ["O", 0.1298, 0.5937, 0.5967], ["O", 0.0237, 0.2102, 0.5143], ["O", 0.6102, 0.498, 0.5903], ["Al", 0.9408, 0.5743, 0.8431], ["O", 0.3139, 0.9869, 0.7528], ["O", 0.7863, 0.7582, 0.4885], ["O", 0.0449, 0.3539, 0.5977], ["O", 0.0639, 0.6379, 0.869], ["O", 0.2174, 0.1178, 0.8983], ["O", 0.8562, 0.5535, 0.9502], ["O", 0.6532, 0.8936, 0.8901], ["O", 0.8042, 0.9602, 0.6058], ["O", 0.2521, 0.2041, 0.5634], ["La", 0.7905, 0.3634, 0.9059], ["Al", 0.2319, 0.5968, 0.7382], ["La", 0.2034, 0.6344, 0.5341], ["O", 0.9661, 0.596, 0.7895], ["O", 0.685, 0.2733, 0.7582], ["O", 0.6562, 0.788, 0.7434], ["O", 0.957, 0.8629, 0.8715], ["O", 0.4231, 0.7672, 0.6224], ["O", 0.2298, 0.271, 0.8246], ["O", 0.8401, 0.4802, 0.6281], ["O", 0.6515, 0.6637, 0.9775], ["O", 0.8432, 0.8707, 0.9814], ["Al", 0.6372, 0.1491, 0.7907], ["O", 0.7895, 0.1098, 0.7965], ["Al", 0.0796, 0.0692, 0.5035], ["O", 0.945, 0.4447, 0.8717], ["O", 0.5672, 0.8196, 0.5494], ["Al", 0.3051, 0.0611, 0.5597], ["O", 0.5884, 0.6712, 0.8836], ["O", 0.6819, 0.0288, 0.518], ["Al", 0.2807, 0.9769, 0.9089], ["O", 0.2506, 0.9436, 0.96], ["O", 0.0195, 0.0031, 0.5497], ["O", 0.9988, 0.2873, 0.9522], ["O", 0.3264, 0.656, 0.7738], ["Al", 0.0196, 0.7364, 0.768], ["O", 0.6553, 0.1547, 0.5965], ["O", 0.7912, 0.2579, 0.4793], ["O", 0.648, 0.5906, 0.6766], ["O", 0.3222, 0.8156, 0.5432], ["O", 0.1679, 0.4604, 0.7609], ["Al", 0.4372, 0.754, 0.5707], ["O", 0.5585, 0.1798, 0.8349]]}, "definitions": "The barrier for holes is the channel's valence edge less the insulator's, and that for electrons is the insulator's conduction edge less the channel's. By our own rule, the glass's valence edge passes over one filled level for every 20 anions, which in oxides usually puts it 0.2 to 0.7 eV under the highest, and with nitrogen can put it further. Its conduction edge passes over up to as many empty levels that are spread over fewer than ten atoms.", "run_times": ["r²SCAN and HSE06 on the channel's crystal in our DFT code (8 atoms): 44 s on 16 vCPUs (Intel Xeon).", "melt, quench and vibrations of the glass with PET-MAD, 6 runs (105 atoms): 1,071 to 1,302 s each on 4 vCPUs (Intel Xeon).", "r²SCAN relaxation of the glass in our DFT code, 6 runs (105 atoms): 210 to 512 s each on 16 vCPUs (AMD EPYC, Intel Xeon).", "levels of the glass in our DFT code, once with HSE06 and twice with dielectric-dependent PBE0, 6 runs (105 atoms): 208 to 375 s each on 16 vCPUs (AMD EPYC).", "melt and quench of the insulator on the channel with PET-MAD, 10 runs (234 atoms): 540 to 1,169 s each on 16 vCPUs (AMD EPYC, Intel Xeon).", "r²SCAN relaxation of the stack in our DFT code, 10 runs (234 atoms): 263 to 617 s each on 16 vCPUs (AMD EPYC, Intel Xeon)."]}